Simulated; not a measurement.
{"formula": "AsS", "space_group": "Pbcn", "property": "electric field gradients and quadrupole couplings", "method": {"name": "r²SCAN+rVV10", "program": "dft", "known_error": "In our tests on 74 crystals, 83 quadrupole couplings of various elements lay typically 10% from the measured ones, and within 25% four times in five, though small ones can be far off."}, "notes": ["The gradients are for atoms at rest. Vzz is the tensor's principal value of largest size. A coupling is the size of eQVzz/h, for the isotope's tabulated quadrupole moment Q (Stone, IAEA, INDC(NDS)-0833, 2021). A site's number counts its element's sites in the structure's order."], "caution": "Some of these results are doubtful; see the notes after them.", "structure": {"cell": {"a": 7.481, "b": 10.343, "c": 18.463}, "sites": [["As", "8d", 0.1215, 0.1419, 0.202], ["As", "8d", 0.1283, 0.3723, 0.7936], ["As", "8d", 0.13, 0.0904, 0.9069], ["As", "8d", 0.1363, 0.393, 0.0338], ["S", "8d", 0.1124, 0.3903, 0.5431], ["S", "8d", 0.1161, 0.0672, 0.666], ["S", "8d", 0.1339, 0.1153, 0.4487], ["S", "8d", 0.1354, 0.4175, 0.3257]], "relaxed_in": "r²SCAN+rVV10", "starting_structure": "a calculated one from the Open Quantum Materials Database"}, "values": {"sites": {"As1": {"Vzz_1e21_V_per_m2": 17.9, "asymmetry": 0.79, "Vzz_axis": "at 19° to its shortest bond (to S)", "isotope": "75As", "quadrupole_coupling_size_MHz": 134, "highest_NQR_line_MHz": 73.9}, "As2": {"Vzz_1e21_V_per_m2": -16.2, "asymmetry": 0.95, "Vzz_axis": "at 69° to its shortest bond (to S)", "isotope": "75As", "quadrupole_coupling_size_MHz": 122, "highest_NQR_line_MHz": 69.7}, "As3": {"Vzz_1e21_V_per_m2": -17.6, "asymmetry": 0.05, "Vzz_axis": "at 52° to its shortest bond (to S)", "isotope": "75As", "quadrupole_coupling_size_MHz": 132, "highest_NQR_line_MHz": 66.2}, "As4": {"Vzz_1e21_V_per_m2": -16.1, "asymmetry": 0.05, "Vzz_axis": "at 43° to its shortest bond (to S)", "isotope": "75As", "quadrupole_coupling_size_MHz": 121, "highest_NQR_line_MHz": 60.6}, "S1": {"Vzz_1e21_V_per_m2": -16.2, "asymmetry": 0.5, "isotope": "33S", "quadrupole_coupling_size_MHz": 27.2, "highest_NQR_line_MHz": 14.2}, "S2": {"Vzz_1e21_V_per_m2": -16.1, "asymmetry": 0.68, "isotope": "33S", "quadrupole_coupling_size_MHz": 27.0, "highest_NQR_line_MHz": 14.5}, "S3": {"Vzz_1e21_V_per_m2": -16.7, "asymmetry": 0.64, "isotope": "33S", "quadrupole_coupling_size_MHz": 28.0, "highest_NQR_line_MHz": 15.0}, "S4": {"Vzz_1e21_V_per_m2": -17.7, "asymmetry": 0.57, "isotope": "33S", "quadrupole_coupling_size_MHz": 29.7, "highest_NQR_line_MHz": 15.6}}}, "ground_state": {"method": "r²SCAN+rVV10", "program": "dft", "energy_above_hull_meV_per_atom": 24, "magnetic_order": "none"}, "notes_on_the_results": {"notes": ["By Löwdin's projections, As1's p orbital along the axis of Vzz holds 0.81 electrons, and the two across it 1.11 each on average; As2's p orbital along the axis of Vzz holds 1.21 electrons, and the two across it 0.91 each on average; As3's p orbital along the axis of Vzz holds 1.11 electrons, and the two across it 0.81 each on average. These counts move charge from anions to cations, so they compare only between sites with like neighbours, and to about 0.03 electron. In our tests such counts followed large changes of a gradient, but not always those of about 10%.", "Where the asymmetry is near 1, Vzz's sign and axis say little.", "The remaining notes are on the crystal's structure and ground state.", "The crystal lies 24 meV per atom above another structure of this formula, a measured one (COD 4102905) in space group P2_1/c, made of separate As₄S₄ molecules.", "At its size, the gap in r²SCAN+rVV10 is typically 20 to 40% too narrow, by our tests, and can be under half the real one."]}, "run_times": {"this_property": ["r²SCAN+rVV10 single point with electric field gradients (64 atoms, 30 k-points): 51 s on 16 vCPUs (AMD EPYC).", "r²SCAN+rVV10 single point (64 atoms, 30 k-points): 2.0 min on 16 vCPUs (AMD EPYC).", "Together these used 46 vCPU-minutes."]}}